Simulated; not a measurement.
{"formula": "Y6FeSi2S14", "space_group": "P3", "property": "magnetic ordering temperature, exchange couplings and magnons", "method": {"name": "r²SCAN fit to collinear orders' energies, with a classical Monte Carlo", "program": "The DFT code and UppASD 6.0.2", "known_error": "On insulators in our tests, it came within a quarter of the measured ordering temperature for 8 of 17, and was mostly too high."}, "notes": ["Those differ slightly, which adds to the error of any difference between the runs, and can by itself fail a check.", "These values belong to the calculated collinear order, which may well not be the real one, and another order would have others.", "The couplings are from the energies of collinear orders, with the relaxed crystal held. 6 runs were made, in cells of up to 46 atoms. The k-meshes have 18 to 27 points. The order's distortion, which is averaged out of the structure, is left out of these runs too. It lowers the calculated order, so the model can understate that order's stability and its ordering temperature.", "The Curie–Weiss temperature is much rougher than an ordering temperature, and can have the wrong sign where couplings compete.", "With the same couplings, quantum spins S would have mean-field and Curie–Weiss temperatures (S + 1)/S times as large as these classical ones.", "For Cr, Mn, Fe and Ni, r²SCAN's couplings are about 1.2 to 2.2 times too strong (judging by Alaei et al., arXiv:2504.15764). Classical spins order too low, which partly hides that in the temperature.", "The remaining notes are on the crystal's structure and ground state.", "r²SCAN can choose the wrong magnetic order, or give one to a crystal that really has none."], "caution": "Some of these results are doubtful; see the notes after them.", "structure": {"cell": {"a": 9.82, "c": 5.695}, "sites": [["Y", "3d", 0.1311, 0.358, 0], ["Y", "3d", 0.356, 0.2253, 0.4982], ["Fe", "1a", 0, 0, 0.7859], ["Si", "1b", "1/3", "2/3", 0.4159], ["Si", "1c", "2/3", "1/3", 0.9094], ["S", "1b", "1/3", "2/3", 0.7841], ["S", "1c", "2/3", "1/3", 0.278], ["S", "3d", 0.0927, 0.2463, 0.5449], ["S", "3d", 0.1057, 0.5832, 0.2678], ["S", "3d", 0.2478, 0.1568, 0.0244], ["S", "3d", 0.5233, 0.1057, 0.7617]], "relaxed_in": "r²SCAN", "starting_structure": "a calculated one from the Materials Project"}, "values": {"neel_temperature_K": null}, "ground_state": {"method": "r²SCAN", "program": "dft", "energy_above_hull_meV_per_atom": 0, "magnetic_order": "antiferromagnetic", "kind_of_order_is_decided_in_this_method": false}, "notes_on_the_results": {"notes": ["The fit is too poor for any of the figures below to be given as a value. Such a misfit comes from couplings of more than two spins, from orbitals that are filled differently in different orders, or from longer couplings than could be fitted.", "They are fitted to E = −Σ J e·e over pairs of unit vectors, so a positive J favours parallel spins. There are 2 couplings, out to 9.8 Å, which take in those of longer bonds. Of the couplings, 1 is too small to tell from none, and taken as none. The fit misses the energies by 15 meV per spin, where those energies span 41 meV per spin. The spins are Fe 4.0 μB, by the orders' net moments.", "The chief couplings in meV, each with the first atom's number of such neighbours and how their spins lie: Fe–Fe +10.1 (2 at 5.70 Å, opposed).", "All of one atom's couplings add up to: Fe −20.1 meV. In such a sum each counts as positive where it favours this order. In the model, parallel spins lie 20 meV per spin below this order, with the structure held.", "Cooled in UppASD, the model ends in a spiral or canted state, 20 meV per spin below this order. In that state the Fe–Fe pairs at 5.70 Å that are opposed in this order have a mean cosine of +1.00. The gain is under twice what the fit misses its own energies by, so it doesn't show which state is really lower.", "In a classical Monte Carlo (UppASD) the cooled state orders at 1.8 K, against 78 K in mean field. That state isn't the collinear order that was calculated. Its couplings of over a twentieth of the strongest join the spins only into chains. The Monte Carlo's figure then rests on what little holds the order together, and on the shape of the sample that was simulated, so it isn't given as a value. Whether and where the real crystal orders would also depend on quantum fluctuations and on the anisotropy, which is left out. The Curie–Weiss temperature is +78 K.", "The remaining notes are on the crystal's structure and ground state.", "The magnetic order is undecided, since the lowest states are too close to rank with confidence.", "A distortion to a lower symmetry strains the crystal by up to 0.4% and shifts atoms by up to 0.04 Å, which is averaged out in the structure that is given.", "Without a U, the gap in r²SCAN of a compound with moments on an open d shell can be several times too narrow."]}, "run_times": {"this_property": ["r²SCAN single point, 4 runs (46 atoms, spin-polarised): from 83 s (20 k-points) to 3.2 min (3×3×3 k-mesh) on 16 vCPUs (AMD EPYC), summing to 8.0 min.", "r²SCAN single point, 2 runs (46 atoms, 18 k-points, spin-polarised): 66 to 78 s each on 16 vCPUs (AMD EPYC).", "UppASD, classical Heisenberg Monte Carlo temperature scan with the model's ground state (2 spins and 2 couplings per cell, supercells of some thousands of spins): 55 s on 16 vCPUs (AMD EPYC).", "Together these used 3.0 vCPU-hours."]}}